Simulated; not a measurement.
{"formula": "Sc4GeS3", "space_group": "I4/mmm", "property": "surface energy and work function", "of": {"face": "(0 0 1)", "terminations": ["Sc2GeS, with Sc2S2 at 2.65 Å beneath it as cut", "Sc2S2, with Sc2GeS at 2.65 Å beneath it as cut"]}, "method": {"name": "r²SCAN on a slab", "program": "dft", "known_error": "In our r²SCAN tests, work functions were 0.2 eV too low on average and up to 0.7 (37 faces of 16 crystals), and five elements' mean surface energies within 21% of measurement; compounds' are untested."}, "notes": ["The surface stress is rough: in our test on one face of a metal, it went from 0.8 to 1.9 N/m with the mesh and the thickness.", "The cut breaks 10.7 Sc–S (2.65 to 2.67 Å) and 3.6 Sc–Ge (2.63 Å) bonds per nm², for the two new faces together.", "The slab's two sides differ, so its energy and stress are their means, and any pair of numbers is in the order of the terminations.", "The slab is bare and stoichiometric. A learned potential (PET-OMat) chose its cut and starting positions, from which r²SCAN relaxed it, with its middle held. A reconstruction may have been missed, and no other thickness was tried."], "values": {"mean_surface_energy_J_per_m2": 0.73, "work_function_eV": [3.8, 2.67], "mean_tensile_surface_stress_averaged_over_directions_N_per_m": 1.8, "outer_atoms_move_out_from_slab_middle_A": [{"Sc": -0.14, "Ge": 0.21, "S": -0.03}, {"Sc": {"least": -0.24, "greatest": -0.11}, "S": 0.13}]}, "structure": {"cell": {"a": 5.289, "c": 10.602}, "sites": [["Sc", "4c", 0, 0.5, 0], ["Sc", "4e", 0, 0, 0.2484], ["Ge", "2a", 0, 0, 0], ["S", "2b", 0, 0, 0.5], ["S", "4d", 0, 0.5, 0.25]], "relaxed_in": "r²SCAN", "starting_structure": "a calculated one from the Alexandria database", "slab": {"atoms": 24, "thickness_A": 15.9, "surface_cell": {"a": 5.29, "b": 5.29, "gamma": 90.0}}}, "ground_state": {"method": "r²SCAN", "program": "dft", "energy_above_hull_meV_per_atom": 0, "magnetic_order": "none"}, "run_times": {"this_property": ["The learned potential PET-OMat, first guess at the structure, which DFT may not use (8 atoms): 9 s on 4 vCPUs (AMD EPYC).", "The learned potential PET-OMat, screening and relaxations of candidate slabs, 3 runs (at most 112 atoms): from 19 s (1 face) to 2.2 min (12 faces) on 16 vCPUs (AMD EPYC), summing to 3.5 min.", "r²SCAN relaxation in a fixed cell, 4 runs (cell with vacuum): from 15 s (24 atoms, 49 k-points, 4 steps) to 64 s (48 atoms, 28 k-points, 5 steps) on 16 vCPUs (AMD EPYC), summing to 2.3 min.", "r²SCAN single point, 6 runs: from 24 s (24 atoms, 121 k-points, cell with vacuum) to 51 s (48 atoms, 55 k-points, cell with vacuum) on 16 vCPUs (AMD EPYC), summing to 3.6 min.", "r²SCAN single point, 2 runs (8 atoms): 52 s (1,573 k-points) and 54 s (1,694 k-points) on 4 vCPUs (AMD EPYC).", "Together these used 2.7 vCPU-hours.", "These runs were for 4 cuts of its faces together."]}}